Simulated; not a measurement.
{"formula": "MgPdZn6", "space_group": "C2/m", "property": "relaxed structure and formation energy", "method": {"name": "r²SCAN", "program": "dft", "known_error": "On alloys and other crystals with few anions or none in our tests, it missed measured formation enthalpies by 0.05 eV per atom and volumes by 1.5% on average. Its competing phases and elements may have used any of our builds. Put on one zero, their energies agreed within 0.13 meV per atom in nine of ten, but about one magnetic run in fifty ended in another state."}, "notes": ["A learned potential took the relaxation's first steps, and DFT finished it. No distortion of lower symmetry was looked for, except any that an order of spins or orbitals brings, so the crystal may be unstable against one.", "The hull is built from a list of measured and predicted phases of these elements, in the same method. Most of those were relaxed by a learned potential and then loosely by DFT, which in a few left the potential's cell as it was.", "In our tests the cohesive energies of 22 transition metals missed by 0.4 eV per atom on average, and a compound carries its elements' errors in proportion.", "The states at the Fermi level are averaged over about 0.1 eV.", "A label such as Zn1 counts that element's sites, in the structure's order.", "The formation energy is relative to hcp Mg, fcc Pd (ferromagnetic in r²SCAN, unlike the real metal; the moments lower that metal by about 10 meV per Pd atom) and hcp Zn.", "Our list of phases has no other structure of this formula, so none was compared."], "caution": "Some of these results are doubtful; see the notes after them.", "values": {"formation_energy_eV_per_atom": -0.159, "energy_above_hull_meV_per_atom": 108, "cohesive_energy_eV_per_atom": 1.99, "band_gap_eV": 0.0, "states_at_fermi_level_per_eV_per_atom": 0.24, "unenhanced_sommerfeld_coefficient_mJ_per_K2_per_mol_of_atoms": 0.57, "density_g_per_cm3": 7.12, "volume_Å3_per_atom": 15.25, "magnetic_order": "none", "dimensions_of_bonding": 3, "is_polar": false, "nearest_neighbours_Å": {"Zn–Zn": 2.51, "Pd–Zn": 2.65, "Mg–Zn": 2.75}, "neighbours": {"Mg": "12 Zn at 2.75 to 3.12 Å and 2 Pd at 2.79 Å", "Pd": "12 Zn at 2.65 to 3.09 Å and 2 Mg at 2.79 Å", "Zn1": "6 Zn at 2.51 to 2.92 Å, 2 Pd at 2.65 and 3.09 Å and 2 Mg at 2.75 and 3.12 Å", "Zn2": "6 Zn at 2.51 to 2.92 Å, 2 Pd at 2.73 and 2.96 Å and 2 Mg at 2.82 and 2.99 Å"}, "lowest_mixture_of_other_formulas": [{"formula": "Pd2Zn11", "space_group": "I-43m", "share_of_atoms": 0.625, "formation_energy_eV_per_atom": -0.261, "structure_is_by_analogy": true}, {"formula": "MgZn2", "space_group": "P6_3/mmc", "share_of_atoms": 0.202, "formation_energy_eV_per_atom": -0.165, "structure_is_from": "the Materials Project"}, {"formula": "Mg2PdZn3", "space_group": "R-3m", "share_of_atoms": 0.173, "formation_energy_eV_per_atom": -0.409, "structure_is_from": "Alexandria"}], "energy_above_that_mixture_meV_per_atom": 108}, "structure": {"cell": {"a": 5.105, "b": 8.671, "c": 5.588, "beta": 99.39}, "sites": [["Mg", "2a", 0, 0, 0], ["Pd", "2c", 0, 0, 0.5], ["Zn", "4i", 0.4944, 0, 0.7379], ["Zn", "8j", 0.2447, 0.249, 0.7376]], "relaxed_in": "r²SCAN", "before_relaxation": {"source": "a calculated one from the Alexandria database", "space_group": "C2/m", "cell": {"a": 5.129, "b": 8.774, "c": 5.682, "beta": 96.1}, "sites": [["Mg", "2a", 0, 0, 0], ["Pd", "2c", 0, 0, 0.5], ["Zn", "4i", 0.4961, 0, 0.7385], ["Zn", "8j", 0.2458, 0.2496, 0.7388]]}}, "notes_on_the_results": {"notes": ["In a separate calculation of its elastic constants at 0 K, a strain lowered the structure's energy, so it came out mechanically unstable. These values are for it undistorted.", "No lower state came from starting with parallel spins."]}, "run_times": {"relaxation_and_ground_state": ["The learned potential PET-MAD, first guess at the structure, which DFT may not use (8 atoms): 11 s on 4 vCPUs (Intel Xeon).", "r²SCAN single point, 4 runs (8 atoms): from 14 s (294 k-points, light settings) to 36 s (294 k-points, spin-polarised, light settings) on 4 vCPUs (Intel Xeon), summing to 96 s.", "r²SCAN single point (8 atoms, 768 k-points): 10 s on 16 vCPUs (AMD EPYC).", "r²SCAN relaxation, 2 runs (8 atoms): 16 s (360 k-points, 6 steps) and 34 s (768 k-points, 5 steps) on 16 vCPUs (Intel Xeon).", "r²SCAN single point with band energies (8 atoms, 378 k-points, bands at 526 k-points): 24 s on 16 vCPUs (Intel Xeon).", "Together these used 30 vCPU-minutes."]}}